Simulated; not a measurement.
{"formula": "Th7Os3", "space_group": "P6_3mc", "property": "plasma frequency and Fermi velocity", "method": {"name": "r²SCAN", "program": "The DFT code and BoltzTraP2 26.3.1", "known_error": "In our tests on 28 metals, its plasma frequencies missed the measured ones by 13% in the median and were mostly too high, most of all in the magnets Fe and FeSn, at 1.7 and 2.6 times the measured."}, "notes": ["BoltzTraP2 interpolated the bands from 231 irreducible k-points. The sums over the Fermi surface are at 300 K, without spin–orbit coupling. The plasma frequency is Drude's, unscreened. All electrons are taken to have one mean free path λ, which isn't calculated. Correlations that make electrons heavier are left out."], "values": {"plasma_frequency_eV": 1.93, "rms_fermi_velocity_1e5_m_per_s": 2.02, "resistivity_times_mean_free_path_1e-16_ohm_m2": 28.8, "lowest_plasma_frequency_eV": 1.84, "highest_plasma_frequency_eV": 1.98, "resistivity_times_mean_free_path_along_best_axis_1e-16_ohm_m2": 27.6, "resistivity_times_mean_free_path_along_worst_axis_1e-16_ohm_m2": 31.7}, "structure": {"cell": {"a": 9.989, "c": 6.381}, "sites": [["Th", "2b", "1/3", "2/3", 0], ["Th", "6c", 0.126, 0.874, 0.2247], ["Th", "6c", 0.461, 0.539, 0.521], ["Os", "6c", 0.1867, 0.8133, 0.7653]], "relaxed_in": "r²SCAN", "starting_structure": "a calculated one from the Materials Project"}, "ground_state": {"method": "r²SCAN", "program": "dft", "energy_above_hull_meV_per_atom": 0, "magnetic_order": "none"}, "notes_on_the_results": {"notes": ["The plasma frequency is 1.98 eV in the ab plane and 1.84 along c, with a root mean square of 1.93. On their own k-mesh, these sums have 0.97 states per eV and atom at the Fermi level.", "The resistivity times λ is 27.6 × 10⁻¹⁶ Ω m² in the ab plane and 31.7 along c, with a harmonic mean of 28.8."]}, "run_times": {"this_property": ["r²SCAN single point with band energies, 7 runs (20 atoms, 96 k-points): from 30 s (bands at 25 k-points) to 3.0 min (bands at 320 k-points) on 16 vCPUs (AMD EPYC), summing to 13 min.", "BoltzTraP2, band interpolation and Boltzmann transport, 4 runs (20 atoms): from 3 s (17 bands, 25 irreducible k-points) to 5 s (17 bands, 231 irreducible k-points) on 4 vCPUs (AMD EPYC), summing to 16 s.", "Together these used 3.5 vCPU-hours."]}}